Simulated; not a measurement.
{"formula": "BiGaCr2S6", "space_group": "P2_1/m", "property": "Bader charges", "method": {"name": "r²SCAN, with Bader's analysis of the density", "program": "our DFT code", "known_error": "In our tests on over 100 crystals, our DFT code's and VASP's mean charges of an element differed by 0.01 e in the median, and by about 0.3 e at most, in perchlorates, where our DFT code's match a calculation with all the electrons."}, "notes": ["Sites are numbered by element in the order of the structure's list, and are given only where an element's atoms differ by 0.05 e or more.", "A Bader charge is not an oxidation state: in a salt it's usually smaller, and in an alloy it also counts how the atoms share the space.", "Our own script averages the atoms' charges, and gives any maximum of the density on a bond between two like atoms of a non-metal or metalloid to those atoms.", "The values leave out spin–orbit coupling.", "The remaining notes are on the crystal's structure and ground state.", "With spin–orbit coupling a gap in r²SCAN is usually too narrow, so it needn't be nearer the real one than the gap without.", "r²SCAN can choose the wrong magnetic order, or give one to a crystal that really has none."], "caution": "The crystal's structure or ground state is in some doubt; see the notes after the results.", "structure": {"cell": {"a": 10.769, "b": 3.654, "c": 11.616, "beta": 115.67}, "sites": [["Bi", "2e", 0.0894, 0.25, 0.3681], ["Ga", "2e", 0.6587, 0.25, 0.9042], ["Cr", "2e", 0.244, 0.25, 0.764], ["Cr", "2e", 0.4569, 0.25, 0.3583], ["S", "2e", 0.0412, 0.25, 0.8035], ["S", "2e", 0.249, 0.25, 0.1498], ["S", "2e", 0.4499, 0.25, 0.7216], ["S", "2e", 0.6396, 0.25, 0.5684], ["S", "2e", 0.649, 0.25, 0.0928], ["S", "2e", 0.8549, 0.25, 0.3911]], "relaxed_in": "r²SCAN", "starting_structure": "a calculated one from the Open Quantum Materials Database"}, "values": {"mean_charges_e": {"Bi": 1.35, "Ga": 1.32, "Cr": 1.42, "S": -0.92}, "charges_of_unlike_sites_e": {"S1": -0.8, "S2": -0.91, "S3": -0.97, "S4": -0.97, "S5": -0.9, "S6": -0.95}, "mean_basin_volumes_Å3": {"Bi": 21.9, "Ga": 12.5, "Cr": 9.9, "S": 25.1}}, "ground_state": {"method": "r²SCAN", "program": "our DFT code", "energy_above_hull_meV_per_atom": 4, "magnetic_order": "antiferromagnetic"}, "notes_on_the_results": {"notes": ["The remaining notes are on the crystal's structure and ground state.", "The ground state's band edges weren't searched for again with spin–orbit coupling, so its gap with that may be too wide.", "Without a U, the gap in r²SCAN of a compound with moments on an open d shell can be several times too narrow."]}, "run_times": {"this_property": ["Our DFT code, r²SCAN single point with Bader charges (40 atoms, 60 k-points, spin-polarised): 1.9 min on 16 vCPUs (AMD EPYC)."]}}